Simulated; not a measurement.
{"formula": "K8Br4Cl3", "space_group": "C2/m", "property": "band gap", "method": {"name": "HSE06, without phonons or spin–orbit coupling", "program": "dft", "known_error": "We have no test on such magnets, and in our tests on 44 magnetic insulators of 3d metals HSE06 missed the measured gap by 0.7 eV on average."}, "notes": ["Whether the gap is direct is judged in the zone of the magnetic cell, which is twice as large as the crystal's primitive cell and folds its bands.", "The remaining notes are on the crystal's structure and ground state.", "r²SCAN+rVV10 can choose the wrong magnetic order, or give one to a crystal that really has none."], "values": {"band_gap_eV": 0.77, "gap_type": "indirect", "least_direct_gap_eV": 1.01}, "structure": {"cell": {"a": 12.85, "b": 12.847, "c": 9.084, "beta": 135.01}, "sites": [["K", "4g", 0, 0.2526, 0], ["K", "4h", 0, 0.2459, 0.5], ["K", "4i", 0.2486, 0, 0.5052], ["K", "4i", 0.2482, 0, 0.9913], ["Br", "2a", 0, 0, 0], ["Br", "2d", 0, 0.5, 0.5], ["Br", "4e", 0.25, 0.25, 0], ["Cl", "2c", 0, 0, 0.5], ["Cl", "4f", 0.25, 0.25, 0.5]], "relaxed_in": "r²SCAN+rVV10", "starting_structure": "a calculated one from the Alexandria database"}, "ground_state": {"method": "r²SCAN+rVV10", "program": "dft", "energy_above_hull_meV_per_atom": 34, "band_gap_eV": 0.65, "magnetic_order": "antiferromagnetic"}, "notes_on_the_results": {"notes": ["The remaining notes are on the crystal's structure and ground state.", "Each spin is spread over several atoms or lies between them. The spin density's absolute value adds up to 0.95 μB per formula unit, and the moments within atomic spheres, without their signs, to 0.11. The state that counts as parallel spins has a net moment of 1.00 μB per formula unit."]}, "run_times": {"this_property": ["HSE06 single point with band energies (30 atoms, 4 k-points, bands at 3 k-points, spin-polarised): 27 s on 32 vCPUs (Intel Xeon)."]}}